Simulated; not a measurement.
{"formula": "CaMnIn5", "space_group": "P4/mmm", "property": "orbital make-up of the electronic states", "method": {"name": "r²SCAN, with Löwdin's projections of the states", "program": "our DFT code", "known_error": "In our tests on 61 crystals, our DFT code and VASP agreed within 0.05 eV on a centre and 1 point on a share nine times in ten, but another choice of orbitals often changes a share by 10 to 60% of itself, and typically moves a centre by 0.1 eV, or by 0.3 for an early metal's d and 0.7 for a metal's p."}, "notes": ["Our DFT code projects the states on free atoms' orbitals, made orthogonal by Löwdin's method, and our own script averages over energy, so counts and shares are approximate.", "A shell's centre is the mean energy of the middle 80% of its filled states, over all its element's atoms, and its marks are the means around their 10% and 90% points. Its count includes its share of the bonds, so a formally empty shell has one too.", "Energies are from the Fermi level, and states are counted down to −12 eV, or −17 for In 5s and In 5p. A shell may have gaps between its marks, so its centre is a mean and needn't be a level. Weight in a distant band can pull a mark far out, and the centre too.", "Densities of states are of both spins, and are converged to about 5%, except beside narrow peaks and in dips. Those at the Fermi level are averaged over about 0.1 eV, so beside a steep edge they take in its tail.", "The rest of the states lies in shells that aren't named, such as most elements' outer s, or in no orbital, as between the atoms. Most metals' empty p shells aren't projected on, so their neighbours' counts and shares take in part of that weight.", "The empty d shell of Ca is projected on for the shares, and not for the counts.", "The d shell of Ca is wide enough to take in part of the neighbours' states, so its weight at the Fermi level can be too high.", "These states are calculated without spin–orbit coupling, which would split In 5p.", "The remaining notes are on the crystal's structure and ground state.", "r²SCAN can give a metal moments that are too large, or that the real one lacks, and can choose the wrong order."], "caution": "The crystal's structure or ground state is in some doubt; see the notes after the results.", "structure": {"cell": {"a": 4.738, "c": 7.594}, "sites": [["Ca", "1a", 0, 0, 0], ["Mn", "1b", 0, 0, 0.5], ["In", "1c", 0.5, 0.5, 0], ["In", "4i", 0, 0.5, 0.2969]], "relaxed_in": "r²SCAN", "starting_structure": "a calculated one from the Alexandria database"}, "values": {"filled_shells": {"Mn 3d": {"electrons_per_atom": 5.6, "centre_eV": -3.24, "lower_mark_eV": -4.3, "upper_mark_eV": -1.2}, "In 5s": {"electrons_per_atom": 1.3, "centre_eV": -5.39, "lower_mark_eV": -8.3, "upper_mark_eV": -1.6}, "In 5p": {"electrons_per_atom": 2.2, "centre_eV": -2.97, "lower_mark_eV": -7.0, "upper_mark_eV": -0.6}}, "states_at_the_fermi_level_per_eV_per_atom": 0.41, "mean_states_per_eV_per_atom_in_ranges_from_the_fermi_level": {"−1.5 to 0 eV": 0.44, "−0.3 to 0 eV": 0.37, "0 to 0.3 eV": 0.47, "0 to 1.5 eV": 0.57}, "shares_at_the_fermi_level_percent": {"In 5p": 52, "Mn 3d": 20, "In 5s": 14, "Ca 3d": 10, "the rest": 4}, "states_at_the_fermi_level_per_eV_per_atom_of_its_element": {"Ca 3d": 0.29, "Mn 3d": 0.57, "In 5s": 0.078, "In 5p": 0.29}}, "ground_state": {"method": "r²SCAN", "program": "our DFT code", "energy_above_hull_meV_per_atom": 16, "magnetic_order": "ferromagnetic", "kind_of_order_is_decided_in_this_method": false}, "notes_on_the_results": {"notes": ["Within 1.5 eV of the Fermi level the density of states, per eV and atom and averaged over about 0.1 eV, is highest (0.72) at +1.05 eV. Within 1.5 eV of the Fermi level it is lowest (0.36) at −0.15 eV.", "The remaining notes are on the crystal's structure and ground state.", "The magnetic order is undecided, since the lowest states are too close to rank with confidence."]}, "run_times": {"this_property": ["Our DFT code, r²SCAN single point with density of states, 4 runs (7 atoms, 1,764-point k-mesh for the density of states, spin-polarised): from 28 s (320 k-points) to 39 s (847 k-points) on 16 vCPUs (AMD EPYC), summing to 2.1 min.", "Of these, the runs added for the analysis of the shells (methods run: r²SCAN) used 18 vCPU-minutes.", "Of these, the runs added for the analysis of the Fermi level (methods run: r²SCAN) used 17 vCPU-minutes.", "A calculation may also rest on runs that weren't added for it."]}}